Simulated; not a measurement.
{"formula": "Ag4Mn3Te8", "space_group": "R-3m", "property": "band gap", "method": {"name": "HSE06, without phonons or spin–orbit coupling", "program": "dft", "known_error": "In our tests HSE06 left no gap in two magnets that are measured to have one of about 1 eV or more."}, "notes": ["The calculation keeps the crystal's symmetry, so it could miss a gap that needs orbitals or charges to order, or atoms to pair.", "The remaining notes are on the crystal's structure and ground state.", "r²SCAN+rVV10 can give a metal moments that are too large, or that the real one lacks, and can choose the wrong order."], "structure": {"cell": {"a": 8.108, "c": 20.969}, "sites": [["Ag", "3a", 0, 0, 0], ["Ag", "3b", 0, 0, 0.5], ["Ag", "6c", 0, 0, 0.3648], ["Mn", "9d", 0.5, 0, 0.5], ["Te", "6c", 0, 0, 0.2371], ["Te", "18h", 0.1545, 0.8455, 0.0902]], "relaxed_in": "r²SCAN+rVV10", "starting_structure": "a calculated one from the Alexandria database"}, "values": {"band_gap_eV": 0.0}, "ground_state": {"method": "r²SCAN+rVV10", "program": "dft", "energy_above_hull_meV_per_atom": 45, "band_gap_eV": 0.0, "band_gap_with_spin_orbit_eV": 0.0, "magnetic_order": "ferromagnetic"}, "notes_on_the_results": {"notes": ["Neither spin has a gap at the Fermi level in HSE06."]}, "run_times": {"this_property": ["HSE06 single point with band energies, 2 runs (15 atoms, 50 k-points, bands at 6 k-points, spin-polarised): 3.2 to 3.9 min each on 32 vCPUs (Intel Xeon).", "PBEsol+U single point, 2 runs (15 atoms, 9 k-points, spin-polarised): 11 to 13 s each on 4 vCPUs (Intel Xeon).", "PBEsol+U search for the lowest filling of the orbitals (15 atoms, 9 k-points, spin-polarised, light settings): 15 s on 4 vCPUs (Intel Xeon).", "Together these used 3.8 vCPU-hours."]}}